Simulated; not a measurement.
{"what": "The passage of one V atom through graphene with a divacancy rebuilt as three pentagons and three heptagons.", "series": ["Metals through graphene with a divacancy rebuilt as three pentagons and three heptagons (the metal changes)", "V through openings in graphene (the opening changes)"], "method": "Plane-wave PAW DFT in our DFT code, with a smooth cutoff about 390 eV, Gaussian smearing of 0.05 eV, a dipole correction and a search for lower electronic states at each minimum and top. Structures, and every value that names no other method, are from r²SCAN+rVV10 on a shifted 2×2 k-mesh, at its own lattice constant. The values of HSE06+rVV10, rev-vdW-DF2, RPBE are single points at those structures, and not their own minima or saddles. HSE06's rVV10 has our DFT code's own fitted damping. RPBE has no dispersion. Each value under energies includes the change that r²SCAN+rVV10 gave on a shifted 4×4 k-mesh. The periodic cell is neutral, with one guest, and the sheet free-standing, with no substrate, metal film or field. Energies are static, with no zero-point or thermal terms, and with collinear spin and no spin–orbit coupling.", "search": "The learned potential PET-MAD-S 1.6 proposed the structures: it dropped the atom on up to ten spots of each face (or of one, where they're alike) and put it at 16 random places in the sheet, all within 2.3 Å of the defect's middle, and relaxed 12 ways through, of which 1 had its minima relaxed in DFT. The minima and tops given here were then relaxed in r²SCAN+rVV10, with every atom free and the cell fixed, the tops by a climbing elastic band. The atom was also dropped into the widest channel in r²SCAN+rVV10 itself. The path is the lowest over all those hops, which may be joined through copies by symmetry. Hops that looked far lower than the highest weren't climbed. No path was tried on which the atom stays behind in place of one of the sheet's, so a lower route may exist.", "lab_check": "The barriers are unchecked, as we found no measured one for a metal's passage through a known opening. Against related measurements, mostly on supported sheets or bulk crystals, r²SCAN+rVV10 missed two of our marks. Taking a top under the free atom's energy plus 0.3 eV as passable, it gave 4 of 5 reported outcomes (3 of them inferred with DFT's help), but not the only one that was blocked, Au at bilayer silica. For K on graphene it gave a binding 46% (0.46 eV) stronger, and a height just over 7% lower, than those on graphite, against marks of 25% and 7%. It met our marks on 6 bond lengths in graphene's holes (1.2% off on average; 4 are EXAFS fits of N-doped carbon powders) and on adatoms' sites and magnetism (5 of 6 right, but not Co's site).", "known_errors": "The search can miss a lower path or minimum. A second one, with other random starts and twice the effort, moved 5 of 58 random cases' barriers by over 0.1 eV: one down by 0.4 eV (53%), and four up by 8 to 14%. Another learned potential led DFT to a barrier over 0.1 eV lower in 2 of 27 (by 4 to 5%), and to such a deeper minimum in 1 of 28 (by 7% of its binding). Cells about twice as large moved 10 barriers by 0.05 eV on average (1.5% of their mean, but 45% of the smallest), and their binding energies by up to 7%, though the cases that depend most on the k-mesh weren't among them. In 4 cases VASP, on the same structures, differed by up to 0.02 eV in the barrier (at most 8%) and up to 0.13 eV in the binding energy (29% of that one).", "definitions": "A minimum counts if the guest has pulled none of the sheet's atoms from its place and lies within 3.1 Å of the defect's axis, or else only where no other was found. A landing is the lowest such one that an atom dropped from that side relaxed into, which can lie within the sheet, or at which the proposed paths stopped at over 0.5 Å from the middle on that side, if the way from there has the same top. A barrier is the path's top over that landing, so it leaves out the energy to get away again afterwards. The binding energy is the free atom's and the empty sheet's, less that of the deepest minimum that counts, which needn't lie on the path. A height is over the sheet's middle plane, as that lies about the atom. The solid metal is bcc V.", "empty_sheet": {"cell": "C70", "unstrained_lattice_constant_A": 2.455, "faces_are_alike": true, "widest_straight_channel_radius_to_the_nuclei_A": 1.59, "buckling_A": 0.01, "cell_moment_muB": {"r²SCAN+rVV10": 0.0, "HSE06+rVV10": 0.0, "rev-vdW-DF2": 0.0, "RPBE": 0.0}, "about_the_moments": "On the finer k-mesh r²SCAN+rVV10 gives the cell 0.72 μB, so these moments, and the splitting of any levels, come partly from the coarser one.", "work_function_of_the_upper_face_eV": 4.74, "about": "This is the lowest form that was found from starts near the plain cut. One whose atoms have hopped to other sites could be lower."}, "free_atom_moment_muB": {"r²SCAN+rVV10": 5.0, "HSE06+rVV10": 5.0, "rev-vdW-DF2": 5.0, "RPBE": 5.0}, "outcome": "In r²SCAN+rVV10 the cell's moment is 3 μB at the upper landing and 1 at the top, so the barrier assumes that the spin changes freely on the way.", "energies": {"barrier_from_above_eV": {"r²SCAN+rVV10": 2.86, "HSE06+rVV10": 3.36, "rev-vdW-DF2": 2.65, "RPBE": 3.12}, "binding_energy_eV": {"r²SCAN+rVV10": 2.87, "HSE06+rVV10": 2.89, "rev-vdW-DF2": 2.92, "RPBE": 2.3}, "top_over_the_free_atom_eV": {"r²SCAN+rVV10": -0.01, "HSE06+rVV10": 0.47, "rev-vdW-DF2": -0.27, "RPBE": 0.82}, "deepest_minimum_over_the_solid_metal_eV": {"r²SCAN+rVV10": 2.04}, "top_over_the_solid_metal_eV": {"r²SCAN+rVV10": 4.9}, "deepest_minimum_over_an_adatom_on_the_perfect_sheet_eV": {"r²SCAN+rVV10": -1.79, "HSE06+rVV10": -2.13, "rev-vdW-DF2": -1.65, "RPBE": -1.65}, "top_over_an_adatom_on_the_perfect_sheet_eV": {"r²SCAN+rVV10": 1.07, "HSE06+rVV10": 1.23, "rev-vdW-DF2": 1.0, "RPBE": 1.47}}, "agreement": {"barrier_from_above": "The 4 functionals span 0.71 eV (25% of r²SCAN+rVV10's value), and agree on the sign.", "binding_energy": "The 4 functionals span 0.62 eV (22% of r²SCAN+rVV10's value), and agree on the sign.", "top_over_the_free_atom": "The 4 functionals span 1.09 eV, and differ in sign."}, "rates": {"about": "log₁₀ of the passages a second of an atom at the upper landing, by Arrhenius's law with an assumed, and not calculated, attempt frequency of 10¹³ per second. It leaves out getting away on the far side, and the atom's leaving by easier ways.", "at_100_C": {"r²SCAN+rVV10": -25.6, "HSE06+rVV10": -32.4, "rev-vdW-DF2": -22.8, "RPBE": -29.1, "spread_in_decades": 9.6}, "at_400_C": {"r²SCAN+rVV10": -8.4, "HSE06+rVV10": -12.2, "rev-vdW-DF2": -6.8, "RPBE": -10.4, "spread_in_decades": 5.3}}, "landing_from_above": {"height_A": 1.52, "nearest_neighbours_A": {"C": [2.21, 2.22, 2.23, 2.24, 2.37, 2.43, 2.45]}, "guest_hirshfeld_moment_muB": 2.85, "guest_bader_charge_e": 1.16, "largest_move_of_a_sheet_atom_A": 0.08, "cell_moment_muB": {"r²SCAN+rVV10": 3.0, "HSE06+rVV10": 3.0, "rev-vdW-DF2": 3.0, "RPBE": 3.0}, "work_function_of_the_upper_face_eV": 3.73}, "top_of_the_path": {"height_A": -0.0, "nearest_neighbours_A": {"C": [1.85, 1.85, 1.87, 1.88, 1.98, 2.24, 2.24]}, "guest_hirshfeld_moment_muB": 1.06, "guest_bader_charge_e": 1.36, "sheet_bonds_opened": ["C–C from 1.52 to 2.33 Å", "C–C from 1.52 to 2.32 Å"], "largest_move_of_a_sheet_atom_A": 0.53, "cell_moment_muB": {"r²SCAN+rVV10": 1.0, "HSE06+rVV10": 1.0, "rev-vdW-DF2": 1.0, "RPBE": 1.0}, "work_function_of_the_upper_face_eV": 4.3, "energy_of_bending_the_sheet_alone_eV": 5.4}, "path": {"about": "From above to below, in r²SCAN+rVV10, without the finer mesh. Energies count from the landing from above, and the images' include the smearing's entropy.", "steps": [{"minimum_eV": 0.0, "height_A": 1.52, "nearest_neighbours_A": {"C": [2.21, 2.22, 2.23, 2.24, 2.37, 2.43, 2.45]}}, {"hop": "climbed", "top_eV": 2.85, "images_height_A": [1.52, 1.32, 0.9, 0.79, -0.0, -0.94, -1.32, -1.52], "images_eV": [0.0, 1.42, 1.9, 1.98, 2.85, 1.89, 1.4, 0.0], "images_cell_moment_muB": [3.0, 1.0, 0.1, 0.0, 1.0, 0.1, 1.0, 3.0]}, {"minimum_eV": 0.0, "height_A": -1.52, "nearest_neighbours_A": {"C": [2.21, 2.22, 2.23, 2.24, 2.37, 2.43, 2.45]}}], "crosses_this_far_from_the_axis_A": 1.6}, "structures": {"about": "Cartesian positions in Å, from r²SCAN+rVV10, of the guest and of 24 of the sheet's atoms about its way.", "cell": [[14.728, 0.0, 0.0], [-7.364, 12.755, 0.0], [0.0, 0.0, 14.0]], "empty": ["C -0.17 2.70 0.00", "C 2.36 -2.65 0.00", "C 3.62 -3.43 0.00", "C 2.42 -1.20 0.00", "C 2.42 1.20 0.00", "C 3.75 0.69 0.00", "C 1.12 3.37 0.00", "C 2.36 2.65 0.00", "C 3.75 -0.70 0.00", "C 4.96 -1.40 0.00", "C -3.47 0.72 0.00", "C -1.26 -5.00 0.00", "C -2.48 -2.90 0.00", "C -1.27 -3.59 0.00", "C -3.48 -0.72 0.00", "C -2.25 -1.50 0.00", "C -2.25 1.50 0.00", "C 1.16 -4.84 0.00", "C -0.17 -2.70 0.00", "C 1.12 -3.37 0.00", "C 0.00 0.00 0.00", "C 1.49 0.00 0.00", "C -0.74 1.29 0.00", "C -0.74 -1.29 0.00"], "landing_from_above": ["V 0.87 -1.52 1.49", "C -0.17 2.71 -0.01", "C 2.38 -2.67 -0.07", "C 3.63 -3.44 -0.03", "C 2.43 -1.20 -0.06", "C 2.44 1.22 0.02", "C 3.76 0.70 0.02", "C 1.11 3.37 0.00", "C 2.37 2.66 0.02", "C 3.76 -0.69 0.00", "C 4.97 -1.40 0.00", "C -3.48 0.72 0.00", "C -1.27 -5.00 0.02", "C -2.49 -2.90 0.02", "C -1.29 -3.60 0.01", "C -3.49 -0.72 0.01", "C -2.28 -1.51 0.02", "C -2.26 1.50 -0.01", "C 1.16 -4.86 -0.01", "C -0.18 -2.70 -0.06", "C 1.13 -3.38 -0.06", "C -0.02 0.03 -0.06", "C 1.49 0.01 -0.02", "C -0.75 1.30 -0.02", "C -0.76 -1.28 -0.02"], "top_of_the_path": ["V 0.81 -1.40 -0.18", "C -0.22 2.81 0.17", "C 2.52 -2.84 -0.31", "C 3.72 -3.56 -0.16", "C 2.67 -1.46 -0.39", "C 2.41 1.29 -0.07", "C 3.70 0.67 -0.13", "C 1.10 3.43 0.12", "C 2.36 2.72 0.03", "C 3.81 -0.73 -0.26", "C 5.02 -1.44 -0.17", "C -3.52 0.76 0.12", "C -1.27 -5.07 -0.17", "C -2.44 -2.87 -0.13", "C -1.27 -3.66 -0.25", "C -3.53 -0.68 0.03", "C -2.32 -1.44 -0.06", "C -2.32 1.59 0.17", "C 1.22 -5.00 -0.16", "C -0.07 -3.04 -0.39", "C 1.20 -3.60 -0.31", "C -0.18 0.31 0.00", "C 1.29 0.39 -0.11", "C -0.87 1.50 0.14", "C -0.98 -0.92 -0.10"]}, "run_times": ["relaxation with r²SCAN+rVV10 in our DFT code (2 atoms): 4 s on 8 vCPUs (AMD EPYC).", "starting structures, relaxed by the learned potential PET-MAD-S 1.6 (70 atoms): 69 s on 4 vCPUs (AMD EPYC).", "r²SCAN+rVV10 relaxations in our DFT code, with searches for lower electronic states, 10 runs (70 to 71 atoms): 52 to 592 s each on 16 vCPUs (AMD EPYC, AMD EPYC 9755, Intel Xeon).", "a search for resting places and paths, by the learned potential PET-MAD-S 1.6 (71 atoms): 905 s on 8 vCPUs (Intel Xeon).", "r²SCAN+rVV10 climbing elastic band in our DFT code, with a search for lower electronic states at its top (71 atoms): 1,277 s on 16 vCPUs (AMD EPYC).", "single points in our DFT code, with searches for lower electronic states, by r²SCAN+rVV10, rev-vdW-DF2, RPBE, 4 runs (1 to 71 atoms): 229 to 745 s each on 16 vCPUs (AMD EPYC, Intel Xeon, Intel Xeon 6975P-C).", "HSE06+rVV10 single point in our DFT code, started from r²SCAN+rVV10's, with searches for lower electronic states, 2 runs (71 atoms): 21 to 35 s each on one H100.", "single points in our DFT code, with searches for lower electronic states, by r²SCAN+rVV10 (70 atoms): 358 s on 16 vCPUs (Intel Xeon).", "HSE06+rVV10 single point in our DFT code, started from r²SCAN+rVV10's, with searches for lower electronic states, 2 runs (1 to 70 atoms): 19 to 21 s each on one H200.", "r²SCAN+rVV10 relaxation of the solid metal in our DFT code (1 atoms): 21 s on 8 vCPUs (AMD EPYC)."]}